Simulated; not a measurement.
{"formula": "(UO2)2(C2O4)(OH)2·2H2O", "space_group": "P-1", "property": "electronic permittivity and Born charges", "method": {"name": "HSE06 perturbation theory, with the ions held, on the structure from r²SCAN+rVV10", "program": "dft", "known_error": "In our tests of HSE06 on 19 crystals without moments, the electronic permittivity was typically 2% from the measured one, and at worst 35% too low, but no tested crystal was molecular or hydrogen-bonded or had Pa or a heavier actinide."}, "notes": ["The indices and the reflectance, at normal incidence, hold well below the gap and above the vibrations, and the polarisability is by Clausius and Mossotti's relation. A single permittivity is a mean over directions, and the single index and the reflectance follow from the mean electronic permittivity. The principal indices are listed lowest first, and the birefringence is their spread.", "Tensors have x along a and y in the plane of a and b, and a Born tensor is that of the atom at its site's listed position, with a row for each direction of the field. An element's sites are numbered in the structure's order.", "The structure's stability wasn't tested in HSE06.", "The values leave out spin–orbit coupling.", "The remaining notes are on the crystal's structure and ground state.", "Where empty 5f levels set the gap, that in r²SCAN+rVV10 can be far narrower than a hybrid functional's, and we haven't tested it against measurement.", "With spin–orbit coupling a gap in r²SCAN+rVV10 is usually too narrow, so it needn't be nearer the real one than the gap without."], "structure": {"cell": {"a": 5.465, "b": 6.027, "c": 7.703, "alpha": 85.43, "beta": 90.59, "gamma": 83.55}, "sites": [["U", "2i", 0.1363, 0.1539, 0.297], ["H", "2i", 0.0304, 0.647, 0.3149], ["H", "2i", 0.1453, 0.3984, 0.8478], ["H", "2i", 0.2955, 0.7498, 0.4993], ["C", "2i", 0.476, 0.1156, 0.9511], ["O", "2i", 0.0221, 0.467, 0.7601], ["O", "2i", 0.1151, 0.9165, 0.8276], ["O", "2i", 0.1251, 0.8038, 0.4651], ["O", "2i", 0.3282, 0.2576, 0.0205], ["O", "2i", 0.3797, 0.2402, 0.4232], ["O", "2i", 0.4165, 0.854, 0.189]], "relaxed_in": "r²SCAN+rVV10", "starting_structure": "a measured one from the Crystallography Open Database"}, "values": {"electronic_permittivity": 2.77, "refractive_index": 1.66, "principal_refractive_indices": [1.587, 1.654, 1.747], "birefringence": 0.16, "reflectance_below_the_gap": 0.062, "electronic_polarisability_Å3_per_formula_unit": 22.3, "electronic_permittivity_tensor": [[2.84, -0.06, -0.14], [-0.06, 2.55, 0.11], [-0.14, 0.11, 2.92]], "born_charges_e": [{"site": "U", "mean": 5.05, "tensor": [[5.43, 0.22, -0.06], [0.2, 4.3, 0.26], [-0.12, 0.3, 5.41]]}, {"site": "H1", "mean": 0.72, "tensor": [[0.38, 0.27, 0.11], [0.48, 0.97, 0.72], [0.2, 0.49, 0.8]]}, {"site": "H2", "mean": 0.66, "tensor": [[0.69, -0.2, 0.45], [-0.43, 0.5, -0.54], [0.36, -0.23, 0.79]]}, {"site": "H3", "mean": 0.59, "tensor": [[1.0, -0.03, 0.19], [-0.01, 0.35, -0.01], [0.24, 0, 0.4]]}, {"site": "C", "mean": 1.88, "tensor": [[2.01, -0.72, -1.25], [-0.67, 1.29, 0.68], [-1.13, 0.62, 2.33]]}, {"site": "O1", "mean": -1.35, "tensor": [[-0.86, 0.2, -0.27], [0.26, -2.04, 0.14], [-0.26, -0.02, -1.14]]}, {"site": "O2", "mean": -1.28, "tensor": [[-1.94, -0.49, -0.9], [-0.38, -0.67, -0.28], [-0.87, -0.31, -1.22]]}, {"site": "O3", "mean": -1.7, "tensor": [[-1.47, -0.09, 0.67], [-0.15, -1.58, 0.03], [0.55, 0.28, -2.05]]}, {"site": "O4", "mean": -1.66, "tensor": [[-1.6, 0.87, 0.74], [0.68, -1.35, -0.13], [0.91, -0.49, -2.04]]}, {"site": "O5", "mean": -1.36, "tensor": [[-2.11, -0.47, -0.87], [-0.51, -0.79, -0.36], [-0.92, -0.35, -1.2]]}, {"site": "O6", "mean": -1.53, "tensor": [[-1.54, 0.45, 1.18], [0.51, -0.99, -0.51], [1.05, -0.29, -2.07]]}]}, "ground_state": {"method": "r²SCAN+rVV10", "program": "dft", "energy_above_hull_meV_per_atom": 43, "magnetic_order": "none"}, "run_times": {"this_property": ["HSE06 single point (22 atoms, 24 k-points): 45 s on 16 vCPUs (AMD EPYC).", "HSE06 DFPT permittivity and Born charges with their ground state (22 atoms, 24 k-points): 12 min on 16 vCPUs (Intel Xeon).", "Together these used 3.5 vCPU-hours."]}}